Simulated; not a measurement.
{"formula": "BiFeSc2O6", "space_group": "R3", "property": "magnetocrystalline anisotropy and orbital moments", "method": {"name": "r²SCAN with spin–orbit coupling, in the projected form, by second variation", "program": "dft", "known_error": "On insulators with first-row d³ or high-spin d⁵ ions in our tests, it missed the measured anisotropy by up to 0.35 meV per magnetic atom. On eight of those in the DFT code, second variation missed by up to 0.13 meV, which was half of that crystal's measured value, and gave the wrong sign for one with a tiny anisotropy. r²SCAN has no unique form for spins that can tilt. On 60 random magnets with small cells, in the DFT code but with older PAW data and coarser k-meshes, the spin–orbit part in its multicollinear form, which we trust less, differed from the projected form's by a median of 21%, and had the other sign for 6. In the projected form, second variation came within 10% of self-consistent runs for 56 of the 58 of those that had both."}, "notes": ["With so heavy an element, second variation can be a third off a self-consistent result.", "The anisotropy is for 0 K, and includes the dipolar energy. We haven't tested the orbital moments against measurements.", "An element's sites are numbered as they come in the structure.", "The remaining notes are on the crystal's structure and ground state.", "In our tests on oxides, the gap in r²SCAN with a U missed measured ones by 0.5 eV on average, and was about as often too wide as too narrow.", "With spin–orbit coupling a gap in r²SCAN+U is usually too narrow, so it needn't be nearer the real one than the gap without.", "r²SCAN+U can choose the wrong magnetic order, or give one to a crystal that really has none."], "structure": {"cell": {"a": 5.441, "c": 14.406}, "sites": [["Bi", "3a", 0, 0, 0], ["Fe", "3a", 0, 0, 0.4822], ["Sc", "3a", 0, 0, 0.2728], ["Sc", "3a", 0, 0, 0.7813], ["O", "9b", 0.017, 0.6686, 0.5416], ["O", "9b", 0.0312, 0.4156, 0.0475]], "relaxed_in": "r²SCAN+U (U = 2.5 eV on Fe)", "starting_structure": "a calculated one from the Alexandria database"}, "values": {"anisotropy_constant_MJ_per_m3": 0.068, "anisotropy_energy_meV_per_magnetic_atom": 0.052, "easy_axis": "[0.25 1 −0.18]", "hard_axis": "[1 0.61 0.24]", "direction_is_clear_of_the_known_error": false, "orbital_moments_μB": {"spins along [0.25 1 −0.18]": {"Fe": 0.017}, "spins along [1 −0.28 −0.40]": {"Fe": 0.017}}}, "ground_state": {"method": "r²SCAN+U", "program": "dft", "energy_above_hull_meV_per_atom": 98, "magnetic_order": "antiferromagnetic"}, "notes_on_the_results": {"notes": ["In the calculated order, spins are opposed in 2/3 of the Fe–Fe pairs at 5.44 Å and in 1/3 at 5.74 Å. The real crystal's pattern can be another.", "Spin–orbit coupling is added to the collinear state by second variation. In r²SCAN the spin moments within atomic spheres are Fe ±3.92, O1 ±0.11, O2 ±0.09 μB. This calculation leaves out the U, so its moments and gap differ from the ground state's. Without spin–orbit coupling, and on a rough k-mesh, the gap is about 1.7 eV.", "The easiest direction comes out as [0.25 1 −0.18]. Spins along [1 −0.28 −0.40] cost 0.052 meV per magnetic atom more, and along [1 0.61 0.24], the hardest, 0.122. The barrier between the first two is K = 0.068 MJ/m³, to within about 0.002 from the k-points and their smearing. In our tests on insulators semilocal functionals have missed by as much as this K, so which direction is easiest is in some doubt. The order has less symmetry than the crystal, and this is for the domain whose spins are reversed by the shortest step along [110] and kept by that along b.", "In meV per magnetic atom, the energy along [1 −0.28 −0.40] less that along [0.25 1 −0.18] is made of +0.047 from spin–orbit coupling in second variation and +0.005 from the dipolar fields between the atoms (without a sample's shape). Half the change in each element's spin–orbit energy is Bi +0.049, Fe +0.005, Sc +0.001, O −0.004. That splits what two elements cause together equally between them, and would add up to the first part if second order were exact.", "Orbital moments are means over a site's atoms, projected on orthogonalised (Löwdin) atomic orbitals, in second variation, and positive where parallel to the atom's spin.", "The dipolar part is summed over the spin density of the run without spin–orbit coupling. It leaves out each atom's field on itself, taking an atom to be all the points that lie nearest to it. With touching spheres as the atoms, it would be +0.004 meV per magnetic atom, in place of +0.005.", "In its projected form, r²SCAN sees the spin density only along the direction that is being tested, so a tilt of the spins away from that direction has no exchange field.", "The finest k-mesh has 384 points, with a smearing of 0.05 eV. The directions are compared by their free energies at that smearing. The PAW data and the cutoff, of 594 eV, are the defaults of the DFT code."]}, "run_times": {"this_property": ["r²SCAN single point (20 atoms, 48 k-points, spin-polarised): 28 s on 8 vCPUs (Intel Xeon).", "NumPy and SciPy, dipolar sum over the spin density: 10 s on 8 vCPUs (Intel Xeon).", "r²SCAN single point with force-theorem magnetic anisotropy, continued from the converged state (20 atoms, 48 k-points, 384-point k-mesh for the non-self-consistent bands, spin-polarised): 4.6 min on 8 vCPUs (Intel Xeon).", "Together these used 42 vCPU-minutes."]}}